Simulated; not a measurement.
{"formula": "C11H17Br2N3Zn", "space_group": "P-1", "property": "electric field gradients and quadrupole couplings", "method": {"name": "r²SCAN+rVV10", "program": "dft", "known_error": "In our tests on 74 crystals, 83 quadrupole couplings of various elements lay typically 10% from the measured ones, and within 25% four times in five, though small ones can be far off."}, "notes": ["The gradients are for atoms at rest. Vzz is the tensor's principal value of largest size. A coupling is the size of eQVzz/h, for the isotope's tabulated quadrupole moment Q (Stone, IAEA, INDC(NDS)-0833, 2021). A site's number counts its element's sites in the structure's order.", "Our tests had no ²H, and no ¹⁴N in a molecule. Where water or a CH₃, NH₃ or NH₄ group turns, a measured coupling is an average, and can be far smaller.", "The remaining notes are on the crystal's structure and ground state.", "In a crystal of molecules, the gap in r²SCAN+rVV10 was typically 35 to 45% narrower than by G₀W₀ in our tests."], "caution": "Some of these results are doubtful; see the notes after them.", "values": {"sites": {"N1": {"Vzz_1e21_V_per_m2": -6.65, "asymmetry": 0.29, "isotope": "14N", "quadrupole_coupling_size_MHz": 3.28, "highest_NQR_line_MHz": 2.7}, "N2": {"Vzz_1e21_V_per_m2": -7.18, "asymmetry": 0.19, "isotope": "14N", "quadrupole_coupling_size_MHz": 3.55, "highest_NQR_line_MHz": 2.83}, "N3": {"Vzz_1e21_V_per_m2": -7.65, "asymmetry": 0.03, "isotope": "14N", "quadrupole_coupling_size_MHz": 3.78, "highest_NQR_line_MHz": 2.86}, "H1": {"Vzz_1e21_V_per_m2": 2.7, "asymmetry": 0.07, "isotope": "2H", "quadrupole_coupling_size_MHz": 0.187, "highest_NQR_line_MHz": 0.143}, "H2": {"Vzz_1e21_V_per_m2": 2.88, "asymmetry": 0.05, "isotope": "2H", "quadrupole_coupling_size_MHz": 0.199, "highest_NQR_line_MHz": 0.152}, "H3": {"Vzz_1e21_V_per_m2": 2.64, "asymmetry": 0.03, "isotope": "2H", "quadrupole_coupling_size_MHz": 0.183, "highest_NQR_line_MHz": 0.139}, "H4": {"Vzz_1e21_V_per_m2": 2.72, "asymmetry": 0.07, "isotope": "2H", "quadrupole_coupling_size_MHz": 0.188, "highest_NQR_line_MHz": 0.144}, "H5": {"Vzz_1e21_V_per_m2": 2.65, "asymmetry": 0.04, "isotope": "2H", "quadrupole_coupling_size_MHz": 0.183, "highest_NQR_line_MHz": 0.139}, "H6": {"Vzz_1e21_V_per_m2": 2.54, "asymmetry": 0.07, "isotope": "2H", "quadrupole_coupling_size_MHz": 0.175, "highest_NQR_line_MHz": 0.135}, "H7": {"Vzz_1e21_V_per_m2": 2.77, "asymmetry": 0.07, "isotope": "2H", "quadrupole_coupling_size_MHz": 0.192, "highest_NQR_line_MHz": 0.147}, "H8": {"Vzz_1e21_V_per_m2": 2.55, "asymmetry": 0.04, "isotope": "2H", "quadrupole_coupling_size_MHz": 0.176, "highest_NQR_line_MHz": 0.134}, "H9": {"Vzz_1e21_V_per_m2": 2.72, "asymmetry": 0.07, "isotope": "2H", "quadrupole_coupling_size_MHz": 0.188, "highest_NQR_line_MHz": 0.144}, "H10": {"Vzz_1e21_V_per_m2": 2.65, "asymmetry": 0.08, "isotope": "2H", "quadrupole_coupling_size_MHz": 0.183, "highest_NQR_line_MHz": 0.141}, "H11": {"Vzz_1e21_V_per_m2": 2.73, "asymmetry": 0.03, "isotope": "2H", "quadrupole_coupling_size_MHz": 0.189, "highest_NQR_line_MHz": 0.143}, "H12": {"Vzz_1e21_V_per_m2": 2.8, "asymmetry": 0.06, "isotope": "2H", "quadrupole_coupling_size_MHz": 0.194, "highest_NQR_line_MHz": 0.148}, "H13": {"Vzz_1e21_V_per_m2": 2.75, "asymmetry": 0.08, "isotope": "2H", "quadrupole_coupling_size_MHz": 0.19, "highest_NQR_line_MHz": 0.147}, "H14": {"Vzz_1e21_V_per_m2": 2.63, "asymmetry": 0.06, "isotope": "2H", "quadrupole_coupling_size_MHz": 0.182, "highest_NQR_line_MHz": 0.139}, "H15": {"Vzz_1e21_V_per_m2": 2.7, "asymmetry": 0.08, "isotope": "2H", "quadrupole_coupling_size_MHz": 0.187, "highest_NQR_line_MHz": 0.144}, "H16": {"Vzz_1e21_V_per_m2": 2.71, "asymmetry": 0.07, "isotope": "2H", "quadrupole_coupling_size_MHz": 0.187, "highest_NQR_line_MHz": 0.144}, "H17": {"Vzz_1e21_V_per_m2": 2.67, "asymmetry": 0.06, "isotope": "2H", "quadrupole_coupling_size_MHz": 0.185, "highest_NQR_line_MHz": 0.141}, "Zn": {"Vzz_1e21_V_per_m2": 4.33, "asymmetry": 0.19, "isotope": "67Zn", "quadrupole_coupling_size_MHz": 12.8, "highest_NQR_line_MHz": 3.8}, "C1": {"Vzz_1e21_V_per_m2": 3.24, "asymmetry": 0.08}, "C2": {"Vzz_1e21_V_per_m2": 4.0, "asymmetry": 0.22}, "C3": {"Vzz_1e21_V_per_m2": 2.39, "asymmetry": 0.86}, "C4": {"Vzz_1e21_V_per_m2": 3.45, "asymmetry": 0.73}, "C5": {"Vzz_1e21_V_per_m2": 2.76, "asymmetry": 0.23}, "C6": {"Vzz_1e21_V_per_m2": -0.85, "asymmetry": 0.91}, "C7": {"Vzz_1e21_V_per_m2": 4.18, "asymmetry": 0.1}, "C8": {"Vzz_1e21_V_per_m2": 3.41, "asymmetry": 0.13}, "C9": {"Vzz_1e21_V_per_m2": 2.87, "asymmetry": 0.23}, "C10": {"Vzz_1e21_V_per_m2": 2.62, "asymmetry": 0.21}, "C11": {"Vzz_1e21_V_per_m2": 2.92, "asymmetry": 0.22}, "Br1": {"Vzz_1e21_V_per_m2": 19.9, "asymmetry": 0.19, "Vzz_axis": "towards a neighbouring Zn", "isotope": "79Br", "quadrupole_coupling_size_MHz": 149, "highest_NQR_line_MHz": 74.9}, "Br2": {"Vzz_1e21_V_per_m2": 21.1, "asymmetry": 0.03, "Vzz_axis": "towards a neighbouring Zn", "isotope": "79Br", "quadrupole_coupling_size_MHz": 157, "highest_NQR_line_MHz": 78.7}}}, "structure": {"cell": {"a": 7.49, "b": 8.925, "c": 11.738, "alpha": 98.19, "beta": 103.92, "gamma": 112.09}, "sites": [["N", "2i", 0.0638, 0.2141, 0.2663], ["N", "2i", 0.0711, 0.9341, 0.3135], ["N", "2i", 0.354, 0.2714, 0.1163], ["H", "2i", 0.0547, 0.6077, 0.7375], ["H", "2i", 0.027, 0.4053, 0.5779], ["H", "2i", 0.0097, 0.3318, 0.0625], ["H", "2i", 0.0686, 0.142, 0.9774], ["H", "2i", 0.1345, 0.5439, 0.1424], ["H", "2i", 0.1944, 0.8367, 0.6809], ["H", "2i", 0.2159, 0.7803, 0.3332], ["H", "2i", 0.2093, 0.4689, 0.3378], ["H", "2i", 0.254, 0.0651, 0.9685], ["H", "2i", 0.2743, 0.254, 0.9274], ["H", "2i", 0.3178, 0.3454, 0.5546], ["H", "2i", 0.3491, 0.0957, 0.6157], ["H", "2i", 0.3396, 0.616, 0.7781], ["H", "2i", 0.3884, 0.5022, 0.0794], ["H", "2i", 0.3826, 0.6118, 0.9336], ["H", "2i", 0.4123, 0.8017, 0.8927], ["H", "2i", 0.4496, 0.5045, 0.2344], ["Zn", "2i", 0.2801, 0.119, 0.2468], ["C", "2i", 0.0486, 0.3011, 0.6058], ["C", "2i", 0.0793, 0.8756, 0.6982], ["C", "2i", 0.0828, 0.0311, 0.6715], ["C", "2i", 0.0882, 0.8021, 0.3458], ["C", "2i", 0.0829, 0.3798, 0.2575], ["C", "2i", 0.1312, 0.4206, 0.1442], ["C", "2i", 0.2095, 0.2672, 0.5923], ["C", "2i", 0.2275, 0.1289, 0.6257], ["C", "2i", 0.2294, 0.1772, 0.9898], ["C", "2i", 0.3388, 0.4326, 0.1447], ["C", "2i", 0.4314, 0.6871, 0.8713], ["Br", "2i", 0.3534, 0.8959, 0.1439], ["Br", "2i", 0.4313, 0.7145, 0.5709]], "relaxed_in": "r²SCAN+rVV10", "starting_structure": "a measured one from the Crystallography Open Database"}, "ground_state": {"method": "r²SCAN+rVV10", "program": "dft", "energy_above_hull_meV_per_atom": 161, "magnetic_order": "none"}, "notes_on_the_results": {"notes": ["By Löwdin's projections, Br1's p orbital along the axis of Vzz holds 1.81 electrons, and the two across it 1.94 each on average; Br2's p orbital along the axis of Vzz holds 1.80 electrons, and the two across it 1.95 each on average. These counts move charge from anions to cations, so they compare only between sites with like neighbours, and to about 0.03 electron. In our tests an imbalance of under 0.2 electron followed the gradient poorly.", "Where the asymmetry is near 1, Vzz's sign and axis say little.", "The remaining notes are on the crystal's structure and ground state.", "Its volume ends 6% smaller than in the measured structure from which it began. The calculation leaves out thermal and zero-point expansion."]}, "run_times": {"this_property": ["r²SCAN+rVV10 single point with electric field gradients (68 atoms, 60 k-points): 17 s on 16 vCPUs (AMD EPYC).", "r²SCAN+rVV10 single point (68 atoms, 60 k-points): 30 s on 16 vCPUs (AMD EPYC).", "Together these used 13 vCPU-minutes."]}}